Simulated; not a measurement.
{"formula": "CaSn2O5", "space_group": "Cmcm", "property": "Seebeck coefficient against doping and temperature", "of": {"carriers": "electrons"}, "method": {"name": "Boltzmann equation at a constant relaxation time, on r²SCAN's bands with spin–orbit coupling", "program": "The DFT code and BoltzTraP2 26.3.1", "known_error": "In our only tests with gaps over 1 eV in r²SCAN, on three oxides and TiCoSb, whose gaps reach 2.2 eV, it fell short of all 14 measured coefficients, typically by a third. Our checks add no k-points between the lines that a note describes, so a value can occasionally be off by several times what they show, above all where many bands cross near an edge, as in a supercell."}, "notes": ["Each mass is that of one parabolic band with as many electrons and the same conductivity or Seebeck coefficient.", "The values without an axis are for grains of all orientations side by side.", "While one sign of carrier conducts, the coefficient depends on how the relaxation time changes with energy, and not on its length. The second set of values has scattering in proportion to the density of states, which in doped crystals missed measurements by more, nearly always falling short, and sometimes had the wrong sign.", "The highest power factor is sought among the dopings of 10¹⁷ to 10²¹ per cm³ that give the coefficient the carriers' own sign, and leave the Fermi level within 0.5 eV of the gap.", "Doping only moves the Fermi level in the static crystal's bands, which is crude at 10²¹ per cm³. Phonon drag and polarons are left out, and whether the crystal can be so doped or so heated isn't calculated.", "The remaining notes are on the crystal's structure and ground state.", "The gap of an oxide of Zn, Cd, In or tetravalent Sn in r²SCAN is often half the real one."], "values": {"net_doping_per_cm3": [1e+18, 1e+19, 1e+20, 1e+21], "seebeck_coefficient_microvolt_per_K": {"300 K": [-340, -158, -44, null], "600 K": [-431, -238, -84, null], "900 K": [-485, -290, -119, null]}, "seebeck_coefficient_with_scattering_by_density_of_states_microvolt_per_K": {"300 K": [-295, -119, -24, null], "600 K": [-382, -192, -51, null], "900 K": [-433, -240, -78, null]}, "seebeck_coefficient_by_axis_microvolt_per_K": {"a": {"300 K": [-341, -158, -44, null], "600 K": [-432, -239, -85, null], "900 K": [-486, -291, -121, null]}, "b": {"300 K": [-340, -157, -43, null], "600 K": [-430, -237, -83, null], "900 K": [-484, -288, -118, null]}, "c": {"300 K": [-340, null, -43, null], "600 K": [-430, -238, -84, null], "900 K": [-484, -290, -119, null]}}, "conductivity_over_relaxation_time_1e18_per_ohm_m_s": {"300 K": [0.091, 0.9, 8.2, null], "600 K": [0.088, 0.87, 8.1, null], "900 K": [0.085, 0.84, 7.9, null]}, "conductivity_over_relaxation_time_by_axis_1e18_per_ohm_m_s": {"a": {"300 K": [0.097, 0.96, 8.8, null], "600 K": [0.094, 0.93, 8.7, null], "900 K": [0.091, 0.9, 8.6, null]}, "b": {"300 K": [0.078, 0.77, 6.9, null], "600 K": [0.075, 0.74, 6.8, null], "900 K": [0.072, 0.71, 6.6, null]}, "c": {"300 K": [0.099, null, 8.9, null], "600 K": [0.095, 0.94, 8.7, null], "900 K": [0.092, 0.91, 8.5, null]}}, "fermi_level_above_the_conduction_band_bottom_eV": {"300 K": [-0.03, 0.04, 0.24, null], "600 K": [-0.13, 0.0, 0.23, null], "900 K": [-0.24, -0.05, 0.22, null]}, "conductivity_mass_in_electron_masses": {"300 K": [0.31, 0.31, 0.34, null], "600 K": [0.32, 0.32, 0.35, null], "900 K": [0.33, 0.33, 0.36, null]}, "seebeck_mass_in_electron_masses": {"300 K": [0.3, 0.3, 0.32, null], "600 K": [0.31, 0.31, 0.32, null], "900 K": [0.31, 0.31, 0.32, null]}, "highest_power_factor_over_relaxation_time_1e10_W_per_m_K2_s": {"300 K": 2.3, "600 K": 6.3, "900 K": 11}, "doping_at_that_power_factor_per_cm3": {"300 K": 1e+19, "600 K": 4e+19, "900 K": 8e+19}, "seebeck_coefficient_at_that_power_factor_microvolt_per_K": {"300 K": -132, "600 K": -132, "900 K": -136}, "gap_of_these_bands_eV": 2.28}, "structure": {"cell": {"a": 3.946, "b": 10.77, "c": 10.73}, "sites": [["Ca", "4c", 0, 0.1931, 0.25], ["Sn", "8f", 0, 0.1321, 0.5629], ["O", "4c", 0, 0.8034, 0.25], ["O", "8f", 0, 0.0475, 0.1088], ["O", "8f", 0, 0.3068, 0.0524]], "relaxed_in": "r²SCAN", "starting_structure": "a calculated one from the Alexandria database"}, "ground_state": {"method": "r²SCAN", "program": "dft", "energy_above_hull_meV_per_atom": 98, "magnetic_order": "none"}, "notes_on_the_results": {"notes": ["The bands have a gap of 2.28 eV, against a gap of 2.28 eV without spin–orbit coupling.", "Within 0.3 eV of their bottom, the conduction bands have minima at Γ (one valley).", "The sums count the calculated bands' states within 1.2 eV of the band edges, with BoltzTraP2's limit on the Fermi function's argument (fd._FD_XMAX) set to 60. For the second set, our script finds the mean squared velocity at each energy in bins of 0.005 meV, on up to eight randomly shifted k-meshes.", "BoltzTraP2 interpolated the bands from 471 k-points that symmetry leaves distinct, and misses further points near the edges by about 1 meV. The crystal's lattice planes lie up to 10.7 Å apart, so each k-point near a band edge was put on a line of 12 across the zone, at right angles to those planes. As a check, the sums were repeated with lines of half as many, and with a Fourier series that is smoother from one line to the next, each time with other random shifts. That changes the given tables of Seebeck coefficients and conductivities by 5% or less, with a coefficient's size taken as at least 86 μV/K and at most 500. Any that it changes by over 5%, or doesn't give, is null, as is an axis's coefficient wherever its conductivity is. So is any mass or power factor that rests on one, or itself changes by over 10%, or whose best doping isn't settled.", "A Seebeck coefficient is also null where the Fermi level would lie over 0.5 eV beyond the gap, which wasn't calculated.", "The remaining notes are on the crystal's structure and ground state.", "Another structure of this formula, one built by analogy in space group P-1, lies 29 meV per atom below the crystal."]}, "run_times": {"this_property": ["r²SCAN+SOC single point with band energies, 3 runs (16 atoms, 48 k-points): from 10 s (bands at 27 k-points) to 55 s (bands at 168 k-points) on 16 vCPUs, summing to 95 s.", "r²SCAN+SOC single point with band energies, 2 runs (16 atoms, 48 k-points, bands at 141 k-points): 2.8 to 5.2 min each on 16 vCPUs (Intel Xeon).", "BoltzTraP2, band interpolation and Boltzmann transport, 3 runs (16 atoms, 16 bands): from 26 s to 39 s (both of those: 471 irreducible k-points) on 4 vCPUs (AMD EPYC), summing to 92 s.", "BoltzTraP2, band interpolation and search for valleys (16 atoms, 16 bands, 195 irreducible k-points): 2 s on 4 vCPUs (AMD EPYC).", "Together these used 2.7 vCPU-hours."]}}